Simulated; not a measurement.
{"formula": "Ba2Sn3Ge2", "space_group": "C2/m", "property": "band gap", "method": {"name": "HSE06, without phonons or spin–orbit coupling", "program": "dft", "known_error": "In our tests HSE06 closed several narrow gaps, of up to 0.3 eV, and an optical one of 0.75 eV. A zero can also be false where the real crystal has a lower symmetry."}, "values": {"band_gap_eV": 0.0, "band_gap_with_spin_orbit_eV": null}, "structure": {"cell": {"a": 13.223, "b": 4.383, "c": 7.63, "beta": 90.36}, "sites": [["Ba", "4i", 0.3519, 0, 0.2769], ["Sn", "2a", 0, 0, 0], ["Sn", "4i", 0.3654, 0, 0.791], ["Ge", "4i", 0.0714, 0, 0.3965]], "relaxed_in": "r²SCAN", "starting_structure": "a calculated one from the Alexandria database"}, "ground_state": {"method": "r²SCAN", "program": "dft", "energy_above_hull_meV_per_atom": 82, "band_gap_eV": 0.0, "band_gap_with_spin_orbit_eV": 0.0, "magnetic_order": "none"}, "notes_on_the_results": {"notes": ["HSE06 with spin–orbit coupling wasn't run, since so plain a metal would have no gap with it either."]}, "run_times": {"this_property": ["HSE06 single point with band energies (7 atoms, 72 k-points, bands at 12 k-points): 22 s on 16 vCPUs (AMD EPYC)."]}}